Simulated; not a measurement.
{"formula": "CaY4Mg5", "space_group": "P4/mmm", "property": "plasma frequency and Fermi velocity", "method": {"name": "r²SCAN", "program": "The DFT code and BoltzTraP2 26.3.1", "known_error": "In our tests on 28 metals, its plasma frequencies missed the measured ones by 13% in the median and were mostly too high, most of all in the magnets Fe and FeSn, at 1.7 and 2.6 times the measured."}, "notes": ["BoltzTraP2 interpolated the bands from 1273 irreducible k-points. The sums over the Fermi surface are at 300 K, without spin–orbit coupling. The plasma frequency is Drude's, unscreened. All electrons are taken to have one mean free path λ, which isn't calculated. Correlations that make electrons heavier are left out.", "These are the figures of the magnetic order that is given, and can change much with that order."], "caution": "The crystal's structure or ground state is in some doubt; see the notes after the results.", "values": {"plasma_frequency_eV": 3.09, "rms_fermi_velocity_1e5_m_per_s": 3.52, "resistivity_times_mean_free_path_1e-16_ohm_m2": 19.9, "lowest_plasma_frequency_eV": 2.96, "highest_plasma_frequency_eV": 3.16, "resistivity_times_mean_free_path_along_best_axis_1e-16_ohm_m2": 18.8, "resistivity_times_mean_free_path_along_worst_axis_1e-16_ohm_m2": 22.3, "spin_polarisation_of_current_percent": 4}, "structure": {"cell": {"a": 3.831, "c": 19.356}, "sites": [["Ca", "1a", 0, 0, 0], ["Y", "2g", 0, 0, 0.2065], ["Y", "2g", 0, 0, 0.4018], ["Mg", "1d", 0.5, 0.5, 0.5], ["Mg", "2h", 0.5, 0.5, 0.1084], ["Mg", "2h", 0.5, 0.5, 0.3038]], "relaxed_in": "r²SCAN", "starting_structure": "a calculated one from the Alexandria database"}, "ground_state": {"method": "r²SCAN", "program": "dft", "energy_above_hull_meV_per_atom": 2, "magnetic_order": "ferrimagnetic", "kind_of_order_is_decided_in_this_method": false}, "notes_on_the_results": {"notes": ["The plasma frequency is 3.16 eV in the ab plane and 2.96 along c, with a root mean square of 3.09.", "The resistivity times λ is 18.8 × 10⁻¹⁶ Ω m² in the ab plane and 22.3 along c, with a harmonic mean of 19.9.", "The mean plasma frequency is 2.23 eV for the majority spin and 2.14 eV for the minority spin, which add in squares. In these sums the two spins have 0.40 and 0.44 states per eV and atom, with root-mean-square velocities of 3.69 and 3.36 × 10⁵ m/s. With one relaxation time, the current's spin polarisation is 4%, in favour of the majority spin.", "The remaining notes are on the crystal's structure and ground state.", "The magnetic order is undecided, since a rougher run with opposed spins, which are slight within the atomic spheres, ended near or below parallel spins and wasn't followed up. DFT often gives a metal weak moments that the real one lacks, so this one's may not be real."]}, "run_times": {"this_property": ["r²SCAN single point with band energies, 10 runs (10 atoms, 324 k-points, spin-polarised): from 16 s (bands at 44 k-points) to 42 s (bands at 637 k-points) on 16 vCPUs (AMD EPYC), summing to 5.4 min.", "BoltzTraP2, band interpolation and Boltzmann transport, 5 runs (10 atoms): from 4 s (22 bands, 44 irreducible k-points) to 22 s (22 bands, 1,273 irreducible k-points) on 4 vCPUs (AMD EPYC), summing to 54 s.", "Together these used 89 vCPU-minutes."]}}